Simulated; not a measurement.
{"formula": "Ni2GeSi", "space_group": "P2_1/m", "property": "optical response and colour of a metal", "method": {"name": "r²SCAN", "program": "dft", "known_error": "In our tests on 21 metals, its reflectance near 633 nm missed the measured one by 4 percentage points in the median, but by 19 to 28 in copper, TiN and AuAl₂, and in an earlier test by 38 in VN."}, "notes": ["The spectrum is that of independent particles, without local fields or spin–orbit coupling. The free electrons' damping isn't calculated, but taken as 0.1 eV. The transitions between bands are smeared by 0.1 eV, and their lifetimes, which would smooth peaks and dips, are left out.", "A reflectance is a flat surface's at normal incidence, and the colour is that of its mirror reflection in daylight. They and ε are means over polarisations. The film is free-standing and has that mean ε, and the sunlight is AM1.5G. The sphere is far smaller than the wavelength, and a value for a range is a mean over photon energy.", "The lowest plasmon is taken as the first energy at which ε₁ rises through zero with an ε₂ under 2, or under 5 if that zero is sharp. The strongest peak of energy loss can lie far higher. Over 8 eV ε₁ often grazes zero, so the plasmon can be many eV wide, and another zero could have counted. Its energy hasn't been tested against measurement."], "values": {"unscreened_plasma_energy_of_free_electrons_eV": 5.3, "least_unscreened_plasma_energy_over_polarisations_eV": 4.74, "polarisation_of_plasmon_and_onset": "in the direction in which the crystal conducts best", "lowest_plasmon_eV": 19.98, "interband_onset_eV": null, "reflectance_percent": {"450 nm": 48, "550 nm": 54, "633 nm": 54, "650 nm": 53}, "permittivity_at_633_nm": {"ε1": 5.3, "ε2": 24}, "interband_ε2": {"0.5 eV": 23, "0.75 eV": 20, "1 eV": 15, "1.25 eV": 16, "1.5 eV": 19, "2 eV": 24, "3 eV": 13, "5 eV": 14}, "colour_CIELAB": {"L*": 78, "a*": -1, "b*": 5, "C*": 5}, "sunlight_absorbed_by_an_opaque_piece_percent": 45, "daylight_through_a_10_nm_film_percent": 21, "width_of_hyperbolic_range_eV": 0.0, "absorption_of_a_small_sphere_in_water_um2_per_um3": {"400 to 700 nm": 14, "700 to 1350 nm": 6.4}, "mean_interband_ε2_from_800_to_2500_nm": 18}, "structure": {"cell": {"a": 5.214, "b": 3.381, "c": 5.72, "beta": 90.08}, "sites": [["Ni", "2e", 0.001, 0.25, 0.2977], ["Ni", "2e", 0.5109, 0.25, 0.1806], ["Ge", "2e", 0.6874, 0.25, 0.588], ["Si", "2e", 0.1834, 0.25, 0.9211]], "relaxed_in": "r²SCAN", "starting_structure": "an ordered model of a disordered alloy, made by putting other elements into a structure from the Materials Project or the Crystallography Open Database and relaxing it with the learned potential PET-OMat"}, "ground_state": {"method": "r²SCAN", "program": "dft", "energy_above_hull_meV_per_atom": 33, "magnetic_order": "none"}, "notes_on_the_results": {"notes": ["The free electrons' plasma energy is 5.30 eV (5.6 at 5° from a, 5.5 along b and 4.7 nearly perpendicular to the ab plane). The plasmon is given for light polarised in the direction in which the crystal conducts best. That polarisation's ε₁ first rises through zero at 1.21 eV, but with an ε₂ of 13 that is too damped to count as a plasmon. The lowest zero that is sharp, or has little loss, is the plasmon at 19.98 eV.", "Up to 8 eV, the mean ε₂ of the transitions between bands has local peaks of 24 at 2.0 eV and 17 at 4.6 eV. For light polarised in the direction in which the crystal conducts best, the ε₂ of the transitions between bands is already over 1 at 0.3 eV, the lowest energy that is looked at, so no onset is given. A clear window, in which it stays under 1 just above the plasmon, is looked for only where the plasmon lies under 5 eV.", "At 633 nm, depending on the polarisation, the reflectance runs from 50 to 57%, a contrast of 7 points.", "The absorption of a small sphere of it in water has no strong, clear peak between 0.5 and 5 eV, but rises to 38 μm² per μm³ by 5 eV. The sphere's plasmon needs ε₁ near −3.5 and a small ε₂.", "From 2.05 eV to 3.02 eV, ε₁ is negative for one polarisation and positive for another, and that is the widest of several such stretches. But to count as hyperbolic it has to be larger in size than ε₂ in both, and no such range is 0.05 eV wide. Within that stretch it comes nearest at 2.24 eV, where ε is −2.3 + 22i along b and 4.8 + 20i at 16° from a."]}, "run_times": {"this_property": ["r²SCAN single point with independent-particle optics (8 atoms, 600 k-points, 53 empty bands): 39 min on 4 vCPUs (AMD EPYC)."]}}